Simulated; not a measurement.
{"formula": "Ti3Ni12Ga", "space_group": "P-6m2", "property": "relaxed structure and formation energy", "method": {"name": "r²SCAN", "program": "dft", "known_error": "On magnetic metals in our tests, it missed measured formation enthalpies by 0.08 eV per atom and volumes by 2% on average. Its competing phases and elements may have used any of our builds. Put on one zero, their energies agreed within 0.13 meV per atom in nine of ten, but about one magnetic run in fifty ended in another state."}, "notes": ["A learned potential took the relaxation's first steps, and DFT finished it. No distortion of lower symmetry was looked for, except any that an order of spins or orbitals brings, so the crystal may be unstable against one.", "The hull is built from a list of measured and predicted phases of these elements, in the same method. Most of those were relaxed by a learned potential and then loosely by DFT, which in a few left the potential's cell as it was.", "In our tests the cohesive energies of 22 transition metals missed by 0.4 eV per atom on average, and a compound carries its elements' errors in proportion.", "The states at the Fermi level are averaged over about 0.1 eV.", "A label such as Ti1 counts that element's sites, in the structure's order.", "The formation energy is relative to ω-Ti (lower in r²SCAN than its usual form), ferromagnetic fcc Ni and α-Ga."], "caution": "Some of these results are doubtful; see the notes after them.", "structure": {"cell": {"a": 5.041, "c": 8.211}, "sites": [["Ti", "1a", 0, 0, 0], ["Ti", "2h", "1/3", "2/3", 0.2463], ["Ni", "3j", 0.5063, 0.4937, 0], ["Ni", "3k", 0.1616, 0.8384, 0.5], ["Ni", "6n", 0.8335, 0.1665, 0.2504], ["Ga", "1f", "2/3", "1/3", 0.5]], "relaxed_in": "r²SCAN", "before_relaxation": {"source": "a calculated one, made by putting other elements into a structure from the Materials Project or the Crystallography Open Database and relaxing it with the learned potential PET-OMat", "space_group": "P-6m2", "cell": {"a": 5.09, "c": 8.277}, "sites": [["Ti", "1a", 0, 0, 0], ["Ti", "2h", "1/3", "2/3", 0.2461], ["Ni", "3j", 0.5061, 0.4939, 0], ["Ni", "3k", 0.1619, 0.8381, 0.5], ["Ni", "6n", 0.8336, 0.1664, 0.2505], ["Ga", "1f", "2/3", "1/3", 0.5]]}}, "values": {"formation_energy_eV_per_atom": -0.414, "energy_above_hull_meV_per_atom": 10, "cohesive_energy_eV_per_atom": 4.96, "band_gap_eV": 0.0, "states_at_fermi_level_per_eV_per_atom": 0.52, "unenhanced_sommerfeld_coefficient_mJ_per_K2_per_mol_of_atoms": 1.23, "density_g_per_cm3": 8.43, "volume_Å3_per_atom": 11.29, "magnetic_order": "ferromagnetic", "kind_of_order_is_decided_in_this_method": false, "net_moment_μB_per_formula_unit": 0.56, "dimensions_of_bonding": 3, "is_polar": false, "nearest_neighbours_Å": {"Ni–Ni": 2.43, "Ni–Ga": 2.51, "Ti–Ni": 2.52}, "neighbours": {"Ti1": "12 Ni at 2.52 Å [anticuboctahedron]", "Ti2": "12 Ni (9 at 2.52 and 3 at 2.57 Å) [cuboctahedron]", "Ni1": "8 Ni (2 at 2.43, 4 at 2.50 and 2 at 2.62 Å) and 4 Ti at 2.52 Å [anticuboctahedron]", "Ni2": "8 Ni (2 at 2.44, 4 at 2.50 and 2 at 2.60 Å), 2 Ga at 2.52 Å and 2 Ti at 2.57 Å [anticuboctahedron]", "Ni3": "8 Ni (4 at 2.50 and 4 at 2.52 Å), 1 Ga at 2.51 Å and 3 Ti at 2.52 Å [cuboctahedron]", "Ga": "12 Ni (6 at 2.51 and 6 at 2.52 Å) [anticuboctahedron]"}, "shortest_distances_of_other_pairs_Å": {"Ti–Ti": 3.54, "Ti–Ga": 3.58}, "lowest_mixture_of_other_formulas": [{"formula": "TiNi3", "space_group": "P6_3/mmc", "share_of_atoms": 0.5, "formation_energy_eV_per_atom": -0.465, "structure_is_from": "the Materials Project"}, {"formula": "TiNi6Ga", "space_group": "P4/mmm", "share_of_atoms": 0.5, "formation_energy_eV_per_atom": -0.383, "structure_is_from": "the Materials Project"}], "energy_above_that_mixture_meV_per_atom": 10}, "notes_on_the_results": {"notes": ["Another structure of this formula, one from Alexandria in space group P4/mmm, lies 9 meV per atom below the crystal. That structure has a formation energy of −0.423 eV per atom and 11.3 Å³ per atom, and is listed with 16 atoms in its primitive cell. On its own mesh of k-points, that structure's gap is zero in r²SCAN.", "The magnetic order is undecided, since no order with opposed spins was tried. DFT often gives a metal weak moments that the real one lacks, so this one's may not be real."]}, "run_times": {"relaxation_and_ground_state": ["The learned potential PET-OMat, first guess at the structure, which DFT may not use (16 atoms): 11 s on 4 vCPUs (AMD EPYC).", "r²SCAN single point, 6 runs (16 atoms): from 16 s (75 k-points, spin-polarised) to 65 s (600 k-points, spin-polarised) on 4 vCPUs, summing to 4.1 min.", "r²SCAN relaxation (16 atoms, 320 k-points, spin-polarised, 5 steps): 2.9 min on 4 vCPUs (Intel Xeon Platinum 8375C).", "r²SCAN single point with band energies (16 atoms, 600 k-points, bands at 125 k-points, spin-polarised): 3.0 min on 4 vCPUs (Intel Xeon 6975P-C).", "Together these used 41 vCPU-minutes."]}}